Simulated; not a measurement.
{"formula": "Rb6HgF12", "space_group": "R-3", "property": "magnetic ground state among collinear orders", "method": {"name": "r²SCAN", "program": "dft", "known_error": "On oxides and halides that come out as metals without a U in our tests, it told rightly whether a magnet has a net moment or is an antiferromagnet in 25 of 44, and gave moments to 32 of 38 that have no magnetic order. Its competing phases and elements may have used any of our builds. Put on one zero, their energies agreed within 0.13 meV per atom in nine of ten, but about one magnetic run in fifty ended in another state."}, "notes": ["The moments are spins alone, and a site's is that within a sphere whose radius is about 0.4 of its atom's shortest bond.", "A label such as F1 counts that element's sites, in the structure's order.", "The values with spin–orbit coupling rest on a further run, with no atom moved and the spins started along c. All the others leave it out.", "The polarisation is averaged over about 0.1 eV.", "Without a U, r²SCAN can turn an insulating oxide or halide with moments into a metal.", "r²SCAN can give a metal moments that are too large, or that the real one lacks, and can choose the wrong order."], "caution": "Some of these results are doubtful; see the notes after them.", "values": {"magnetic_order": "ferromagnetic", "kind_of_order_is_decided_in_this_method": false, "net_moment_μB_per_formula_unit": 2.0, "magnetisation_T": 0.055, "site_moments_μB": {"Hg": -0.29, "F1": -0.12, "F2": 0.48}, "spin_polarisation_at_fermi_level_percent": 100, "whole_band_gap_of_the_insulating_spin_eV": 0.95, "with_spin_orbit": {"sizes_of_spin_moments_μB": {"Hg": 0.3, "F": {"from": 0.11, "to": 0.48}}, "net_spin_moment_μB_per_formula_unit": 2.03}, "without_it_on_the_same_k_points": {"sizes_of_spin_moments_μB": {"Hg": 0.29, "F": {"from": 0.12, "to": 0.48}}, "net_spin_moment_μB_per_formula_unit": 2.0}, "list_of_orders": [{"order": "parallel spins", "energy_meV_per_magnetic_atom": 0}, {"order": "spins opposed in all of the Hg–Hg pairs at 7.62 Å", "energy_meV_per_magnetic_atom": 2.5}, {"order": "spins opposed in 5/6 of the Hg–Hg pairs at 7.62 Å", "energy_meV_per_magnetic_atom": 601}, {"order": "spins opposed in 1/3 of the Hg–Hg pairs at 7.62 Å", "energy_meV_per_magnetic_atom": 1211}]}, "structure": {"cell": {"a": 11.642, "c": 10.789}, "sites": [["Rb", "18f", 0.0588, 0.486, 0.3218], ["Hg", "3a", 0, 0, 0], ["F", "18f", 0.0368, 0.176, 0.8933], ["F", "18f", 0.0642, 0.4915, 0.0533]], "relaxed_in": "r²SCAN", "starting_structure": "a calculated one from the Alexandria database"}, "ground_state": {"method": "r²SCAN", "program": "dft", "energy_above_hull_meV_per_atom": 64}, "notes_on_the_results": {"notes": ["By their coarse meshes of k-points, the list's energies can be several meV off.", "The magnetic order is undecided, since the lowest states are too close to rank with confidence. One of them has a net moment of 1.0 μB per formula unit, and the values are for another. The opposed moments on Hg are too small to count in the order's name, and over 0.5 μB they would make it ferrimagnetic.", "This is the lowest state found from eight collinear starts. The list's distances and energies, per Hg, are from rougher runs with fewer k-points, on the structure relaxed from parallel spins. With the full k-points, and relaxed only where that promised a gain, the best other state of short period lies 2.5 meV per Hg higher. An order that turns over less often, as with two layers up and two down, or unevenly, as with one spin in four, lies closer to parallel spins, at +1.4 meV per Hg with the full k-points, but isn't counted as the best other state. The list leaves out further states, from +1212 up.", "Its largest moments lie on anions, and r²SCAN could have missed a gap that needs a distortion, or an order of the orbitals or charges.", "The ground state's Fermi level lies less than 0.1 eV above a gap of about 0.6 eV, with 1 electron between them for every 19 atoms, and less than 0.1 eV below a gap of about 0.3 eV, with 1 hole between them for every 19 atoms. It is a half-metal, with its gap in the minority spin."]}}